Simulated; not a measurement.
{"formula": "PbCdMn2F8", "space_group": "Cmmm", "property": "band gap", "method": {"name": "HSE06, without phonons or spin–orbit coupling, but for the values that name the coupling", "program": "dft", "known_error": "In our tests on 44 magnetic insulators of 3d metals, HSE06 missed the measured gap, mostly an edge of absorption, by 0.7 eV on average, and was usually too wide."}, "notes": ["Whether the gap is direct is judged in the zone of the magnetic cell, which is twice as large as the crystal's primitive cell and folds its bands.", "Excitations within a partly filled d shell can absorb light far below this gap.", "That is with the moments along c, and is only an estimate, since a magnet's band edges may be other states in the two methods.", "The remaining notes are on the crystal's structure and ground state.", "r²SCAN+U can choose the wrong magnetic order, or give one to a crystal that really has none."], "structure": {"cell": {"a": 7.25, "b": 7.309, "c": 6.952}, "sites": [["Pb", "2a", 0, 0, 0], ["Cd", "2d", 0, 0, 0.5], ["Mn", "4l", 0, 0.5, 0.2583], ["F", "4i", 0, 0.3287, 0], ["F", "4j", 0, 0.3111, 0.5], ["F", "8o", 0.2131, 0, 0.2697]], "relaxed_in": "r²SCAN+U (U = 1.7 eV on Mn)", "starting_structure": "a calculated one from the Alexandria database"}, "values": {"band_gap_eV": 4.32, "gap_type": "indirect", "least_direct_gap_eV": 4.42, "band_gap_with_spin_orbit_eV": 4.23, "sizes_of_the_largest_moments_within_atomic_spheres_μB": {"Mn": 4.25}}, "ground_state": {"method": "r²SCAN+U", "program": "dft", "energy_above_hull_meV_per_atom": 56, "band_gap_eV": 3.23, "band_gap_with_spin_orbit_eV": 3.14, "magnetic_order": "antiferromagnetic"}, "notes_on_the_results": {"notes": ["The gap with spin–orbit coupling is HSE06's, less the 0.09 eV that the coupling takes from the gap in r²SCAN+U on this structure."]}, "run_times": {"this_property": ["HSE06 single point with band energies (24 atoms, 16 k-points, bands at 4 k-points, spin-polarised): 50 s on 16 vCPUs (Intel Xeon)."]}}